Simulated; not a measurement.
{"formula": "Sn4SbAsSe2", "space_group": "P2/m", "property": "band gap", "method": {"name": "HSE06, without phonons or spin–orbit coupling", "program": "dft", "known_error": "In our tests HSE06 closed several narrow gaps, of up to 0.3 eV, and an optical one of 0.75 eV. A zero can also be false where the real crystal has a lower symmetry."}, "notes": ["The calculation keeps the crystal's symmetry, so it could miss a gap that needs orbitals or charges to order, or atoms to pair."], "structure": {"cell": {"a": 7.315, "b": 4.155, "c": 7.28, "beta": 109.04}, "sites": [["Sn", "2m", 0.2412, 0, 0.7385], ["Sn", "2n", 0.2455, 0.5, 0.2576], ["Sb", "1a", 0, 0, 0], ["As", "1f", 0, 0.5, 0.5], ["Se", "1e", 0.5, 0.5, 0], ["Se", "1g", 0.5, 0, 0.5]], "relaxed_in": "r²SCAN+rVV10", "starting_structure": "a calculated one from the Alexandria database"}, "values": {"band_gap_eV": 0.0, "band_gap_with_spin_orbit_eV": null}, "ground_state": {"method": "r²SCAN+rVV10", "program": "dft", "energy_above_hull_meV_per_atom": 83, "band_gap_eV": 0.0, "band_gap_with_spin_orbit_eV": 0.0, "magnetic_order": "none"}, "notes_on_the_results": {"notes": ["HSE06 with spin–orbit coupling wasn't run, since so plain a metal would have no gap with it either."]}, "run_times": {"this_property": ["HSE06 single point with band energies (8 atoms, 80 k-points, bands at 11 k-points): 61 s on 16 vCPUs (Intel Xeon)."]}}